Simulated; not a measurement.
{"formula": "Sc4PtAg2In", "space_group": "R-3m", "property": "surface energy and work function", "of": {"face": "(1 0 -1 1)", "termination": "half a plane of In, with Sc at 0.54 Å beneath it as cut"}, "method": {"name": "r²SCAN on a slab", "program": "dft", "known_error": "In our r²SCAN tests, work functions were 0.2 eV too low on average and up to 0.7 (37 faces of 16 crystals), and five elements' mean surface energies within 21% of measurement; compounds' are untested."}, "notes": ["The surface stress is rough: in our test on one face of a metal, it went from 0.8 to 1.9 N/m with the mesh and the thickness.", "The cut leaves half of one plane on each side, and a face that ends in a whole plane can have very different values.", "The cut breaks 15.5 Sc–Ag (2.85 to 3.10 Å), 13.0 Sc–Sc (3.24 to 3.69 Å), 10.4 Sc–In (3.04 to 3.11 Å), 7.8 Ag–In (3.30 Å) and 5.2 Sc–Pt (2.91 Å) bonds per nm², for the two new faces together.", "The slab is bare and stoichiometric. A learned potential (PET-OMat) chose its cut and starting positions, from which r²SCAN relaxed it. A reconstruction may have been missed, and no other thickness was tried.", "The values leave out spin–orbit coupling."], "values": {"surface_energy_J_per_m2": 1.38, "work_function_eV": 3.66, "tensile_surface_stress_averaged_over_directions_N_per_m": 1.2, "outer_atoms_move_out_from_slab_middle_A": {"In": -0.04}}, "structure": {"cell": {"a": 4.838, "c": 23.56}, "sites": [["Sc", "6c", 0, 0, 0.1155], ["Sc", "6c", 0, 0, 0.3681], ["Pt", "3a", 0, 0, 0], ["Ag", "6c", 0, 0, 0.2416], ["In", "3b", 0, 0, 0.5]], "relaxed_in": "r²SCAN", "starting_structure": "a calculated one from the Alexandria database", "slab": {"atoms": 48, "thickness_A": 12.4, "surface_cell": {"a": 4.84, "b": 15.95, "gamma": 90.0}}}, "ground_state": {"method": "r²SCAN", "program": "dft", "energy_above_hull_meV_per_atom": 8, "magnetic_order": "none"}, "notes_on_the_results": {"notes": ["Another cut of this face gives 1.43 J/m², as the mean of its two sides."]}, "run_times": {"this_property": ["The learned potential PET-OMat, first guess at the structure, which DFT may not use (8 atoms): 7 s on 4 vCPUs (AMD EPYC).", "The learned potential PET-OMat, screening and relaxations of candidate slabs, 4 runs (at most 112 atoms): from 34 s (1 face) to 3.5 min (14 faces) on 16 vCPUs, summing to 5.4 min.", "r²SCAN relaxation in a fixed cell, 5 runs (cell with vacuum): from 9 s (16 atoms, 64 k-points, 5 steps) to 2.4 min (48 atoms, 24 k-points, 7 steps) on 16 vCPUs, summing to 5.8 min.", "r²SCAN single point, 10 runs: from 22 s (8 atoms, 1,296 k-points) to 2.5 min (16 atoms, 756 k-points) on 16 vCPUs, summing to 11 min.", "Together these used 5.9 vCPU-hours.", "These runs were for 5 cuts of its faces together."]}}